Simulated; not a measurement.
{"formula": "MnTaTe4", "space_group": "P2/m", "property": "band gap", "method": {"name": "HSE06, without phonons or spin–orbit coupling", "program": "dft", "known_error": "In our tests HSE06 left no gap in two magnets that are measured to have one of about 1 eV or more."}, "notes": ["The calculation keeps the crystal's symmetry, so it could miss a gap that needs orbitals or charges to order, or atoms to pair.", "Spin–orbit coupling, which is left out, can open a gap in a partly filled 4d or 5d shell.", "The remaining notes are on the crystal's structure and ground state.", "r²SCAN+rVV10 can give a metal moments that are too large, or that the real one lacks, and can choose the wrong order."], "structure": {"cell": {"a": 6.797, "b": 3.797, "c": 6.497, "beta": 90.47}, "sites": [["Mn", "1a", 0, 0, 0], ["Ta", "1e", 0.5, 0.5, 0], ["Te", "2m", 0.3364, 0, 0.2622], ["Te", "2n", 0.1648, 0.5, 0.7531]], "relaxed_in": "r²SCAN+rVV10", "starting_structure": "a calculated one from the Alexandria database"}, "values": {"band_gap_eV": 0.0}, "ground_state": {"method": "r²SCAN+rVV10", "program": "dft", "energy_above_hull_meV_per_atom": 43, "band_gap_eV": 0.0, "band_gap_with_spin_orbit_eV": 0.0, "magnetic_order": "ferromagnetic"}, "notes_on_the_results": {"notes": ["Neither spin has a gap at the Fermi level in HSE06."]}, "run_times": {"this_property": ["HSE06 single point with band energies, 2 runs (6 atoms, 105 k-points, bands at 13 k-points, spin-polarised): 32 to 80 s each on 16 vCPUs.", "PBEsol+U single point, 6 runs (6 atoms, 18 k-points, spin-polarised): 8 to 10 s each on 4 vCPUs (Intel Xeon), summing to 54 s.", "PBEsol+U search for the lowest filling of the orbitals (6 atoms, 18 k-points, spin-polarised, light settings): 69 s on 4 vCPUs (Intel Xeon).", "Together these used 38 vCPU-minutes."]}}